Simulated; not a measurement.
{"material": "amorphous SiO₂/largely crystalline HfO₂ with an oxide layer of 50% Mg and 50% Sr", "family": "dipole layers between amorphous silica and largely crystalline hafnia", "design": {"dopant": "Mg", "codopant": "Sr", "share": 50}, "added_cations_1e14_per_cm2": {"Mg": 3.63, "Sr": 3.63}, "method": "Learned potentials made this structure. NEP89 quenched the two films, and PET-MAD relaxed them, and then, with every mass set to 25 u, melted the middle of the stack at 5000 K, held it at 3200 K for 4.5 ps, cooled it to 1400 K in 9 ps and then to 100 K, and relaxed it. r²SCAN at 500 eV (PAW, Γ point, dipole correction) then relaxed it for up to 12 steps, towards 0.12 eV/Å. Atoms tagged 0 stayed where the potentials put them, and those tagged 2 moved as one body. The undoped stacks' and crystalline oxides' values were calculated beforehand in the DFT code, with the same PAW files. A threshold shift is the vacuum step of a blank, which is the same stack with a layer of HfO₂, less this stack's.", "check_against_measurements": "This method missed its check: for six elements, differences between mean shifts were 0.32 V off, where 0.25 was allowed and predicting no change gives 0.44. That supports a large change's direction, and not its size. The other quantities are unchecked. Measured with Sr alone, in other stacks: the most negative of five caps of unknown dose (Kirsch et al., Applied Physics Letters, 2008), whose shifts were 0.25 to 0.6 V in size (Sivasubramani et al., VLSI Symposium 2007).", "limits": "There is no silicon channel, gate metal or fixed charge, and the layer was put at the interface by hand. The potentials have no explicit long-range electrostatics. PET-MAD's energies favour large dipoles more than r²SCAN's do, so it probably exaggerates differences between layers. The slab's free faces can set its gap. The melt's height is fixed by an assumed volume for each oxide, which the added thickness mostly repeats.", "note": "This is one small glass. Its step scatters from glass to glass by 0.6 to 1.2 V, depending on the layer, so only the mean of many is a prediction. A state's shares are as the DFT code divides it among the atoms, and another division would give other shares.", "zero_of_the_shifts": "The blank only adds HfO₂ to HfO₂, which should shift nothing, yet its vacuum step lies 0.26 ± 0.05 V from that of the stack with no layer, for an unknown cause. So the zero of these shifts is unsure by about that much, and those from the blank were mostly more negative than the measured ones.", "threshold_shift_of_all_cells_V": {"mean": -0.717, "standard_error": 0.08, "cells": 128, "mean_from_the_stack_with_no_layer": -0.452}, "r2SCAN": {"vacuum_step_hafnia_less_silica_eV": -1.844, "slab_gap_eV": 3.801, "highest_filled_state_shares": {"Si": 0.05, "O": 0.93, "Hf": 0.0, "Sr": 0.0, "Mg": 0.02}, "lowest_empty_state_shares": {"Si": 0.0, "O": 0.4, "Hf": 0.59, "Sr": 0.0, "Mg": 0.01}, "threshold_shift_V": 0.218, "largest_force_left_eV_per_angstrom": 0.105, "dopants": {"Mg": {"effective_coordination_number": 4.06, "oxygen_bond_angstrom": 1.991, "share_of_its_oxygens_on_Si": 0.67, "share_of_its_oxygens_on_Hf": 0.33}, "Sr": {"effective_coordination_number": 5.68, "oxygen_bond_angstrom": 2.558, "share_of_its_oxygens_on_Si": 0.77, "share_of_its_oxygens_on_Hf": 0.32}}, "Si_O_Si_bridges": 41, "oxygens_on_one_Si": 15, "O_O_bonds": 0}, "structure_from_the_learned_potentials": {"cell_angstrom": [10.5, 10.5, 29.0], "elements": "Si Si O O Si O O Si O Si Si Si O O O O Si Si O O O O Si O O O O O Si O Si O O O O O Si O Si O Si O O O O O O O O O Si O Si Si Si Si O Si O O O O O Si Si O O O O O O Si O O O O O O Hf O O O O O Hf O O Hf O Hf O O Hf O O O Hf Hf O Hf Hf O O Hf O O O O Hf Hf O Hf Hf Hf O O O O Hf O O O O O O O Hf O Hf Hf O O Hf O O O O Hf Hf Hf O Hf O O Sr Mg Sr Mg O O O O O Mg Mg O Sr Sr O O", "tags": "1001111011100101110100101010010110101001110001111110100011100001001110101122122121122222211111211212222112122221212111122211111121222121212111221111111111111111", "positions_angstrom": [[5.388, 3.528, 14.314], [10.06, 7.42, 6.515], [2.42, 7.739, 7.654], [3.581, 8.042, 10.011], [4.055, 8.923, 14.19], [0.766, 3.576, 9.636], [6.639, 4.948, 10.706], [6.4, 3.985, 7.062], [6.285, 0.347, 11.086], [0.896, 1.207, 12.101], [8.836, 9.197, 15.877], [7.18, 6.887, 6.209], [9.618, 8.591, 7.567], [8.007, 9.157, 12.137], [2.889, 2.609, 8.578], [0.584, 9.352, 9.931], [0.018, 3.911, 11.007], [7.74, 4.085, 9.863], [6.654, 5.325, 6.119], [9.126, 4.59, 10.503], [2.307, 5.9, 5.858], [6.117, 7.909, 5.478], [5.13, 4.722, 11.289], [0.992, 3.598, 7.052], [3.975, 4.625, 10.18], [8.722, 7.001, 5.649], [10.304, 8.928, 15.004], [6.251, 1.048, 8.626], [8.091, 9.01, 7.932], [6.198, 2.155, 14.296], [3.432, 8.661, 8.504], [1.941, 0.897, 10.843], [1.777, 1.435, 13.44], [0.709, 1.144, 8.499], [5.141, 2.576, 10.524], [4.889, 4.062, 7.631], [0.053, 6.213, 12.905], [2.571, 5.163, 8.332], [4.986, 8.916, 6.103], [1.335, 6.999, 13.657], [1.47, 0.035, 9.438], [10.43, 10.496, 12.522], [0.806, 8.001, 5.611], [0.138, 6.085, 7.276], [6.625, 2.439, 6.48], [9.159, 9.313, 17.475], [7.723, 2.493, 10.203], [9.509, 5.842, 14.087], [10.431, 2.492, 11.788], [9.778, 7.202, 11.945], [4.516, 7.746, 11.288], [2.778, 10.134, 8.496], [1.215, 8.099, 14.847], [1.266, 2.675, 8.387], [3.678, 4.028, 8.698], [6.469, 0.862, 7.001], [4.764, 6.26, 11.864], [7.075, 9.423, 10.897], [6.054, 4.693, 15.242], [7.447, 4.266, 8.261], [7.717, 10.283, 6.945], [4.834, 8.659, 7.71], [3.55, 8.438, 5.417], [6.34, 1.657, 10.091], [1.484, 5.181, 7.106], [7.299, 7.582, 7.695], [0.69, 4.958, 12.059], [7.946, 9.413, 9.508], [8.511, 0.121, 15.157], [5.354, 0.035, 6.076], [4.003, 8.589, 12.588], [2.321, 7.546, 6.039], [2.664, 7.755, 19.913], [3.851, 3.336, 14.775], [3.714, 4.31, 23.532], [6.159, 7.805, 23.58], [7.725, 0.703, 19.874], [6.479, 6.053, 21.768], [7.596, 0.805, 22.048], [4.718, 10.382, 14.29], [3.758, 6.05, 21.572], [5.648, 2.563, 17.554], [4.871, 5.997, 17.253], [9.012, 9.552, 21.571], [7.596, 4.304, 22.054], [8.966, 7.805, 23.529], [3.712, 0.806, 23.523], [2.347, 7.802, 22.05], [6.154, 0.8, 23.573], [9.886, 2.898, 16.53], [2.849, 2.23, 17.803], [8.38, 4.262, 16.63], [1.223, 7.489, 18.255], [4.796, 7.847, 15.154], [8.96, 0.807, 23.524], [0.152, 2.891, 18.384], [5.944, 7.769, 16.908], [10.26, 6.052, 23.157], [7.757, 7.95, 19.93], [2.347, 4.304, 22.054], [5.012, 9.55, 23.151], [6.478, 2.555, 21.766], [1.232, 9.553, 21.77], [6.409, 4.53, 17.249], [10.298, 0.647, 19.587], [6.158, 4.3, 23.583], [1.318, 7.296, 16.211], [9.006, 2.558, 21.572], [5.009, 6.051, 23.159], [2.344, 0.805, 22.052], [3.757, 2.561, 21.573], [8.725, 6.247, 19.307], [7.599, 7.802, 22.053], [1.3, 1.03, 18.28], [1.228, 6.052, 21.762], [2.052, 9.572, 18.071], [2.463, 9.139, 14.672], [4.977, 0.701, 19.345], [9.062, 2.393, 19.495], [8.964, 4.31, 23.529], [3.76, 9.55, 21.567], [1.227, 2.553, 21.762], [10.349, 7.903, 19.707], [2.536, 0.866, 19.958], [2.818, 4.243, 19.971], [6.228, 9.976, 16.759], [9.137, 9.45, 19.509], [2.396, 5.94, 18.097], [10.259, 9.552, 23.159], [3.894, 5.892, 19.327], [0.909, 7.8, 23.579], [0.903, 0.805, 23.581], [5.009, 2.553, 23.158], [4.923, 8.319, 18.557], [0.907, 4.301, 23.58], [5.245, 4.362, 19.2], [3.716, 7.804, 23.522], [3.645, 9.57, 19.458], [10.258, 2.553, 23.156], [6.544, 0.888, 18.087], [10.081, 6.243, 17.887], [4.031, 2.663, 19.349], [6.483, 9.551, 21.76], [9.006, 6.055, 21.571], [2.829, 5.295, 15.741], [9.721, 5.68, 16.01], [7.556, 6.927, 13.085], [9.882, 9.017, 11.365], [7.763, 8.005, 15.618], [8.193, 4.279, 19.776], [0.58, 4.204, 15.846], [5.996, 8.224, 10.848], [5.199, 3.965, 12.722], [6.564, 0.391, 14.87], [10.434, 0.371, 14.437], [7.253, 6.373, 17.879], [4.11, 1.414, 12.298], [3.022, 1.323, 15.511], [8.298, 1.874, 17.712], [0.547, 1.155, 16.275]]}, "structure_after_r2SCAN": {"cell_angstrom": [10.5, 10.5, 29.0], "elements": "Si Si O O Si O O Si O Si Si Si O O O O Si Si O O O O Si O O O O O Si O Si O O O O O Si O Si O Si O O O O O O O O O Si O Si Si Si Si O Si O O O O O Si Si O O O O O O Si O O O O O O Hf O O O O O Hf O O Hf O Hf O O Hf O O O Hf Hf O Hf Hf O O Hf O O O O Hf Hf O Hf Hf Hf O O O O Hf O O O O O O O Hf O Hf Hf O O Hf O O O O Hf Hf Hf O Hf O O Sr Mg Sr Mg O O O O O Mg Mg O Sr Sr O O", "tags": "1001111011100101110100101010010110101001110001111110100011100001001110101122122121122222211111211212222112122221212111122211111121222121212111221111111111111111", "positions_angstrom": [[5.464, 3.287, 14.252], [10.06, 7.42, 6.515], [2.42, 7.739, 7.654], [3.574, 7.953, 9.962], [4.108, 8.74, 14.064], [0.807, 3.554, 9.643], [6.735, 4.849, 10.708], [6.4, 3.985, 7.062], [6.305, 0.321, 11.07], [0.878, 1.102, 12.081], [8.88, 8.954, 15.765], [7.18, 6.887, 6.209], [9.618, 8.591, 7.567], [7.966, 9.053, 12.133], [2.889, 2.609, 8.578], [0.572, 9.319, 9.866], [0.052, 3.831, 11.008], [7.819, 4.022, 9.83], [6.654, 5.325, 6.119], [9.183, 4.539, 10.491], [2.307, 5.9, 5.858], [6.117, 7.909, 5.478], [5.222, 4.508, 11.238], [0.992, 3.598, 7.052], [3.986, 4.521, 10.193], [8.722, 7.001, 5.649], [10.406, 8.67, 15.02], [6.251, 1.048, 8.626], [8.091, 9.01, 7.932], [6.366, 1.981, 14.141], [3.432, 8.661, 8.504], [1.941, 0.841, 10.83], [1.754, 1.26, 13.434], [0.709, 1.144, 8.499], [5.34, 2.645, 10.636], [4.889, 4.062, 7.631], [0.067, 6.132, 12.798], [2.571, 5.163, 8.332], [4.986, 8.916, 6.103], [1.352, 6.894, 13.53], [1.458, 0.016, 9.415], [10.409, 10.38, 12.448], [0.806, 8.001, 5.611], [0.138, 6.085, 7.276], [6.625, 2.439, 6.48], [9.118, 9.085, 17.376], [7.852, 2.414, 10.118], [9.495, 5.728, 13.941], [10.442, 2.409, 11.777], [9.792, 7.093, 11.805], [4.542, 7.593, 11.192], [2.778, 10.134, 8.496], [1.338, 7.903, 14.781], [1.266, 2.675, 8.387], [3.678, 4.028, 8.698], [6.469, 0.862, 7.001], [4.894, 6.131, 11.736], [7.062, 9.376, 10.883], [5.973, 4.426, 15.295], [7.447, 4.266, 8.261], [7.717, 10.283, 6.945], [4.834, 8.659, 7.71], [3.55, 8.438, 5.417], [6.44, 1.63, 10.096], [1.484, 5.181, 7.106], [7.299, 7.582, 7.695], [0.754, 4.865, 12.029], [7.965, 9.402, 9.513], [8.609, -0.12, 15.032], [5.354, 0.035, 6.076], [3.971, 8.376, 12.496], [2.321, 7.546, 6.039], [2.818, 7.447, 19.749], [3.922, 2.93, 14.605], [3.842, 4.0, 23.403], [6.287, 7.495, 23.45], [7.821, 0.399, 19.748], [6.607, 5.743, 21.638], [7.724, 0.495, 21.918], [4.801, 10.192, 14.101], [3.886, 5.74, 21.442], [5.718, 2.269, 17.495], [4.897, 5.794, 17.26], [9.141, 9.242, 21.441], [7.724, 3.994, 21.924], [9.095, 7.495, 23.399], [3.841, 0.496, 23.393], [2.476, 7.492, 21.92], [6.282, 0.49, 23.443], [9.911, 2.605, 16.398], [2.933, 1.984, 17.678], [8.388, 3.963, 16.532], [1.336, 7.204, 18.095], [4.838, 7.66, 15.026], [9.089, 0.497, 23.395], [0.204, 2.622, 18.245], [6.008, 7.537, 16.744], [10.389, 5.742, 23.027], [7.878, 7.646, 19.811], [2.476, 3.994, 21.924], [5.14, 9.241, 23.022], [6.606, 2.245, 21.636], [1.361, 9.243, 21.64], [6.447, 4.275, 17.239], [10.392, 0.367, 19.47], [6.286, 3.99, 23.454], [1.649, 7.07, 16.09], [9.134, 2.248, 21.442], [5.138, 5.741, 23.03], [2.472, 0.495, 21.922], [3.885, 2.251, 21.444], [8.831, 5.98, 19.119], [7.727, 7.492, 21.924], [1.38, 0.78, 18.174], [1.356, 5.742, 21.633], [2.145, 9.321, 17.944], [2.527, 9.011, 14.57], [5.085, 0.421, 19.242], [9.135, 2.098, 19.361], [9.093, 4.0, 23.4], [3.888, 9.24, 21.438], [1.355, 2.243, 21.633], [10.465, 7.621, 19.546], [2.646, 0.594, 19.827], [2.897, 3.898, 19.854], [6.279, 9.774, 16.522], [9.236, 9.162, 19.389], [2.368, 5.562, 18.025], [10.388, 9.242, 23.029], [3.909, 5.556, 19.222], [1.037, 7.491, 23.45], [1.032, 0.495, 23.451], [5.138, 2.243, 23.029], [5.103, 8.244, 18.371], [1.036, 3.991, 23.45], [5.327, 4.077, 19.126], [3.845, 7.494, 23.392], [3.744, 9.302, 19.319], [10.386, 2.244, 23.027], [6.625, 0.574, 17.942], [10.129, 6.081, 17.628], [4.151, 2.34, 19.219], [6.612, 9.242, 21.63], [9.135, 5.745, 21.441], [2.832, 4.868, 15.689], [9.618, 5.388, 15.831], [7.535, 6.709, 12.822], [9.859, 8.924, 11.273], [7.809, 7.769, 15.484], [8.292, 4.002, 19.617], [0.53, 3.951, 15.666], [5.98, 8.198, 10.755], [5.28, 3.945, 12.758], [6.68, 0.168, 14.639], [10.546, 0.113, 14.374], [7.338, 6.124, 17.74], [4.076, 1.363, 12.278], [3.114, 0.966, 15.462], [8.362, 1.583, 17.586], [0.628, 0.882, 16.198]]}, "run_times": ["melt and quench of 2 cells with the learned potential PET-MAD, 64 runs (160 atoms): 1,977 to 6,755 s each on 4 vCPUs (AMD EPYC, Intel Xeon).", "r²SCAN relaxation, 128 runs (160 atoms): 87 to 1,146 s each on 16 vCPUs (AMD EPYC, Intel Xeon).", "HSE06 single point, 4 runs (160 atoms): 406 to 487 s each on 16 vCPUs (AMD EPYC)."]}